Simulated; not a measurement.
{"formula": "ThOs4As12", "space_group": "Im-3", "property": "Mössbauer parameters", "of": {"nucleus": "189Os"}, "method": {"name": "r²SCAN", "program": "dft", "known_error": "These runs use's own PAW data, which differ from the ground state's."}, "notes": ["The parameters are for atoms at rest. Velocities are for the γ ray of 36.2 keV. The coupling is eQVzz, for the ground level's tabulated quadrupole moment Q of +860 mb (Stone, IAEA, INDC(NDS)-0833, 2021).", "The isomer shift is against a source of ¹⁸⁹Ir, from the density at the nucleus by a straight line that is fitted to the measured shifts of 5 sites. So few sites, none of them in an alloy, make the known error itself unsure, and three of them are complex ions, which we calculated in salts of our own choice. We haven't compared this nucleus's calculated couplings with measured ones.", "Spin–orbit coupling is left out, which can move the gradients at and beside Th and Os. In our tests it moved some heavy elements' by next to nothing, and Bi's in Bi₂Se₃ by over half."], "structure": {"cell": {"a": 8.56}, "sites": [["Th", "2a", 0, 0, 0], ["Os", "8c", 0.25, 0.25, 0.25], ["As", "24g", 0, 0.1487, 0.347]], "relaxed_in": "r²SCAN", "starting_structure": "a calculated one from the Materials Project"}, "values": {"sites": {"Os": {"isomer_shift_mm_per_s": 0.46, "quadrupole_coupling_mm_per_s": 7.85, "Vzz_1e21_V_per_m2": 11.0, "asymmetry": 0, "Vzz_axis": "along ⟨111⟩"}}}, "ground_state": {"method": "r²SCAN", "program": "dft", "energy_above_hull_meV_per_atom": 0, "magnetic_order": "none"}, "notes_on_the_results": {"notes": ["By Löwdin's projections in the DFT code, Os's d orbitals hold 7.18 electrons, and dxy + dx²−y² − (dxz + dyz)/2 − dz² is +0.07, with z along the axis of Vzz. These counts move charge from anions to cations, so they compare only between sites with like neighbours, and to about 0.03 electron. A positive imbalance makes Vzz more positive, but uneven p orbitals, which aren't counted, often outweigh it.", "The remaining notes are on the crystal's structure and ground state.", "At its size, the gap in r²SCAN is typically 20 to 40% too narrow, by our tests, and can be under half the real one."]}, "run_times": {"this_property": ["r²SCAN single point with electric field gradients (17 atoms, 5×5×5 k-mesh): 29 s on 4 vCPUs (Intel Xeon).", "r²SCAN single point (17 atoms, 5×5×5 k-mesh): 16 s on 4 vCPUs (AMD EPYC).", "Together these used 3.0 vCPU-minutes."]}}